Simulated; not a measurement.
{"formula": "C18H14N2O2", "space_group": "P-1", "property": "electric field gradients and quadrupole couplings", "method": {"name": "r²SCAN+rVV10", "program": "dft", "known_error": "In our tests on 74 crystals, 83 quadrupole couplings of various elements lay typically 10% from the measured ones, and within 25% four times in five, though small ones can be far off."}, "notes": ["The gradients are for atoms at rest. Vzz is the tensor's principal value of largest size. A coupling is the size of eQVzz/h, for the isotope's tabulated quadrupole moment Q (Stone, IAEA, INDC(NDS)-0833, 2021). A site's number counts its element's sites in the structure's order.", "Our tests had no ²H, and no ¹⁴N in a molecule. Where water or a CH₃, NH₃ or NH₄ group turns, a measured coupling is an average, and can be far smaller.", "The remaining notes are on the crystal's structure and ground state.", "In a crystal of molecules, the gap in r²SCAN+rVV10 was typically 35 to 45% narrower than by G₀W₀ in our tests."], "caution": "Some of these results are doubtful; see the notes after them.", "values": {"sites": {"C1": {"Vzz_1e21_V_per_m2": 3.09, "asymmetry": 0.05}, "C2": {"Vzz_1e21_V_per_m2": 2.29, "asymmetry": 0.87}, "C3": {"Vzz_1e21_V_per_m2": -2.76, "asymmetry": 0.4}, "C4": {"Vzz_1e21_V_per_m2": -2.51, "asymmetry": 0.33}, "C5": {"Vzz_1e21_V_per_m2": -3.19, "asymmetry": 0.09}, "C6": {"Vzz_1e21_V_per_m2": 2.04, "asymmetry": 0.37}, "C7": {"Vzz_1e21_V_per_m2": 1.69, "asymmetry": 0.56}, "C8": {"Vzz_1e21_V_per_m2": -2.24, "asymmetry": 0.22}, "C9": {"Vzz_1e21_V_per_m2": 3.5, "asymmetry": 0.68}, "C10": {"Vzz_1e21_V_per_m2": 2.3, "asymmetry": 0.19}, "C11": {"Vzz_1e21_V_per_m2": 1.57, "asymmetry": 0.78}, "C12": {"Vzz_1e21_V_per_m2": 2.11, "asymmetry": 0.25}, "C13": {"Vzz_1e21_V_per_m2": 4.19, "asymmetry": 0.23}, "C14": {"Vzz_1e21_V_per_m2": 2.67, "asymmetry": 0.21}, "C15": {"Vzz_1e21_V_per_m2": 3.08, "asymmetry": 0.7}, "C16": {"Vzz_1e21_V_per_m2": 3.2, "asymmetry": 0.06}, "C17": {"Vzz_1e21_V_per_m2": 3.19, "asymmetry": 0.11}, "C18": {"Vzz_1e21_V_per_m2": 2.7, "asymmetry": 0.09}, "H1": {"Vzz_1e21_V_per_m2": 3.16, "asymmetry": 0.01, "isotope": "2H", "quadrupole_coupling_size_MHz": 0.219, "highest_NQR_line_MHz": 0.164}, "H2": {"Vzz_1e21_V_per_m2": 2.86, "asymmetry": 0.05, "isotope": "2H", "quadrupole_coupling_size_MHz": 0.198, "highest_NQR_line_MHz": 0.151}, "H3": {"Vzz_1e21_V_per_m2": 2.95, "asymmetry": 0.08, "isotope": "2H", "quadrupole_coupling_size_MHz": 0.204, "highest_NQR_line_MHz": 0.157}, "H4": {"Vzz_1e21_V_per_m2": 2.66, "asymmetry": 0.07, "isotope": "2H", "quadrupole_coupling_size_MHz": 0.184, "highest_NQR_line_MHz": 0.141}, "H5": {"Vzz_1e21_V_per_m2": 2.92, "asymmetry": 0.07, "isotope": "2H", "quadrupole_coupling_size_MHz": 0.202, "highest_NQR_line_MHz": 0.155}, "H6": {"Vzz_1e21_V_per_m2": 2.84, "asymmetry": 0.08, "isotope": "2H", "quadrupole_coupling_size_MHz": 0.196, "highest_NQR_line_MHz": 0.151}, "H7": {"Vzz_1e21_V_per_m2": 2.85, "asymmetry": 0.07, "isotope": "2H", "quadrupole_coupling_size_MHz": 0.197, "highest_NQR_line_MHz": 0.152}, "H8": {"Vzz_1e21_V_per_m2": 3.38, "asymmetry": 0.21, "isotope": "2H", "quadrupole_coupling_size_MHz": 0.234, "highest_NQR_line_MHz": 0.188}, "H9": {"Vzz_1e21_V_per_m2": 2.58, "asymmetry": 0.06, "isotope": "2H", "quadrupole_coupling_size_MHz": 0.178, "highest_NQR_line_MHz": 0.136}, "H10": {"Vzz_1e21_V_per_m2": 2.6, "asymmetry": 0.08, "isotope": "2H", "quadrupole_coupling_size_MHz": 0.18, "highest_NQR_line_MHz": 0.138}, "H11": {"Vzz_1e21_V_per_m2": 2.89, "asymmetry": 0.08, "isotope": "2H", "quadrupole_coupling_size_MHz": 0.2, "highest_NQR_line_MHz": 0.154}, "H12": {"Vzz_1e21_V_per_m2": 2.58, "asymmetry": 0.06, "isotope": "2H", "quadrupole_coupling_size_MHz": 0.178, "highest_NQR_line_MHz": 0.136}, "H13": {"Vzz_1e21_V_per_m2": 2.86, "asymmetry": 0.07, "isotope": "2H", "quadrupole_coupling_size_MHz": 0.198, "highest_NQR_line_MHz": 0.152}, "H14": {"Vzz_1e21_V_per_m2": 2.85, "asymmetry": 0.05, "isotope": "2H", "quadrupole_coupling_size_MHz": 0.197, "highest_NQR_line_MHz": 0.15}, "O1": {"Vzz_1e21_V_per_m2": -18.8, "asymmetry": 0.95, "isotope": "17O", "quadrupole_coupling_size_MHz": 11.7, "highest_NQR_line_MHz": 3.11}, "O2": {"Vzz_1e21_V_per_m2": -14.0, "asymmetry": 0.23, "isotope": "17O", "quadrupole_coupling_size_MHz": 8.67, "highest_NQR_line_MHz": 2.58}, "N1": {"Vzz_1e21_V_per_m2": -8.0, "asymmetry": 0.21, "Vzz_axis": "at 89° to its shortest bond (to C)", "isotope": "14N", "quadrupole_coupling_size_MHz": 3.96, "highest_NQR_line_MHz": 3.17}, "N2": {"Vzz_1e21_V_per_m2": -10.2, "asymmetry": 0.2, "Vzz_axis": "at 82° to the line to its nearest atom, an H", "isotope": "14N", "quadrupole_coupling_size_MHz": 5.03, "highest_NQR_line_MHz": 4.02}}}, "structure": {"cell": {"a": 5.425, "b": 8.504, "c": 14.934, "alpha": 84.85, "beta": 86.51, "gamma": 74.69}, "sites": [["C", "2i", 0.0318, 0.3809, 0.3884], ["C", "2i", 0.0547, 0.8609, 0.2786], ["C", "2i", 0.0649, 0.1118, 0.3415], ["C", "2i", 0.07, 0.1812, 0.0871], ["C", "2i", 0.109, 0.6808, 0.1632], ["C", "2i", 0.1545, 0.2525, 0.3372], ["C", "2i", 0.1427, 0.9017, 0.6006], ["C", "2i", 0.1701, 0.1808, 0.013], ["C", "2i", 0.1628, 0.0839, 0.7902], ["C", "2i", 0.1795, 0.6296, 0.5559], ["C", "2i", 0.224, 0.713, 0.2381], ["C", "2i", 0.2188, 0.5471, 0.1146], ["C", "2i", 0.2281, 0.0565, 0.5935], ["C", "2i", 0.2639, 0.7711, 0.5504], ["C", "2i", 0.2921, 0.1907, 0.924], ["C", "2i", 0.4552, 0.613, 0.2656], ["C", "2i", 0.4518, 0.4451, 0.1433], ["C", "2i", 0.4299, 0.5227, 0.7828], ["H", "2i", -0.0199, 0.1828, 0.1526], ["H", "2i", 0.0989, 0.4907, 0.3839], ["H", "2i", 0.1288, 0.5211, 0.057], ["H", "2i", 0.2308, 0.1053, 0.5233], ["H", "2i", 0.2745, 0.5292, 0.5158], ["H", "2i", 0.3195, 0.2593, 0.2937], ["H", "2i", 0.2502, 0.6037, 0.7611], ["H", "2i", 0.3291, 0.9955, 0.2474], ["H", "2i", 0.3683, 0.2986, 0.9156], ["H", "2i", 0.4209, 0.0341, 0.6188], ["H", "2i", 0.4248, 0.7813, 0.5055], ["H", "2i", 0.4524, 0.083, 0.9151], ["H", "2i", 0.4606, 0.6626, 0.8923], ["H", "2i", 0.4548, 0.362, 0.6762], ["O", "2i", 0.0557, 0.1876, 0.6383], ["O", "2i", 0.3426, 0.9617, 0.7893], ["N", "2i", 0.1203, 0.1981, 0.8519], ["N", "2i", 0.185, 0.9817, 0.2913]], "relaxed_in": "r²SCAN+rVV10", "starting_structure": "a measured one from the Crystallography Open Database"}, "ground_state": {"method": "r²SCAN+rVV10", "program": "dft", "energy_above_hull_meV_per_atom": 267, "magnetic_order": "none"}, "notes_on_the_results": {"notes": ["By Löwdin's projections, N1's p orbital along the axis of Vzz holds 1.55 electrons, and the two across it 1.18 each on average; N2's p orbital along the axis of Vzz holds 1.70 electrons, and the two across it 1.21 each on average. These counts move charge from anions to cations, so they compare only between sites with like neighbours, and to about 0.03 electron. In our tests such counts followed large changes of a gradient, but not always those of about 10%.", "Where the asymmetry is near 1, Vzz's sign and axis say little.", "The remaining notes are on the crystal's structure and ground state.", "Its volume ends 6% smaller than in the measured structure from which it began. The calculation leaves out thermal and zero-point expansion."]}, "run_times": {"this_property": ["r²SCAN+rVV10 single point with electric field gradients (72 atoms, 80 k-points): 43 s on 16 vCPUs (Intel Xeon).", "r²SCAN+rVV10 single point (72 atoms, 80 k-points): 96 s on 16 vCPUs (Intel Xeon).", "Together these used 37 vCPU-minutes."]}}